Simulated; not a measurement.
{"property": "binding energies and charge levels of a defect pair", "host": "crystalline InGaZnO₄, with Ga and Zn ordered in rows", "formula": "InGaZnO4", "space_group": "P2/m", "defect": "Ga on a site of Zn next to a vacancy of O", "symbol": "Ga_Zn–v_O", "method": "The defects' values and the gaps are calculated by DFT, and not measured. The main ones are the hybrid HSE06's, with PBE0's and r²SCAN's beside them where those were obtained. The program is the DFT code, a plane-wave PAW code, at 420 eV, with one mean-value k-point in each supercell. In every functional the cell is held at r²SCAN's lattice, and the host's sites and the distances between them are r²SCAN's. At each charge r²SCAN relaxed many starts in the small cell (sites, bonds made or broken, spins and random moves), and the best of those in the main cell. HSE06 then relaxed the best few at the charges that might be stable, with further starts where a carrier might settle on one atom. PBE0, whose gap is wider, relaxed HSE06's lowest states again. Charged cells have Kumagai and Oba's correction (Phys. Rev. B 89, 195205), by our own code, with the static permittivity. Band edges are the perfect crystal's in the same functional, a hybrid's from a coarse mesh plus r²SCAN's change to a fine one, and they aren't shifted to the measured gap. As a check of the size, r²SCAN's lowest structures were relaxed again in the large cell. There is no spin–orbit coupling, dispersion term or vibrational energy. Each run's spin is collinear and fixed. Open shells with no net spin were tried only on dangling bonds in a covalent crystal, or where some moments had turned over by themselves. Holes on separate anions were mostly tried only with parallel spins, so their net spin is undecided.", "known_error": "Against 60 measured levels of pairs, most of them in Si and none a deep one in an oxide, this method's HSE06 missed by 0.09 eV on average and by at most 0.42, so close levels or spins may be in the wrong order, and 14 of the 60 came out metastable or at or beyond a band's edge. Against 18 measured binding energies HSE06 missed by 0.21 eV on average and by at most 0.74, nearly always binding too strongly. Other functionals' values weren't checked against measurements. Levels in wide-gap oxides and nitrides are probably less sure, since they move with the share of exact exchange. The large cell moved about 95% of r²SCAN's levels and bindings by 0.09 eV or less, though it tends to move a layered host's further. Searching 61 defects again, with three times the random moves, found a lower state in HSE06 for 5 of them, by 0.2 to 0.5 eV, and at 7 of 183 stable charges.", "definitions": "The two parts are nearest neighbours of their kinds of site, and an interstitial lies beside its partner or on an atom beside it. A binding energy is the separate parts' energy less the pair's, so it's positive where they attract. At a fixed charge the parts share it in the cheapest way that their counted states allow, which may leave a hole (h⁺) or an electron (e⁻) to the crystal. At a given Fermi level each has its own stable charge, and electrons come and go at that level. A neutral defect is the lowest of its neutral state and its charged ones with their carriers given to the crystal, at the band's edge or self-trapped. Each charge has the lowest sites, shape and spin that were found for it, so a level may join states on unlike sites. Levels are thermodynamic. Stable charges, structures and unlabelled values are HSE06's. A level at or just beyond an edge is of a localised state, and may lie inside the real gap, above all where HSE06's is too narrow. Another functional's values are for the same charges, from its own valence band, and may lie outside its own gap. They're left out where no such state was obtained in it, or its lowest isn't counted. A state isn't counted if a carrier has over 30% of its weight spread on the far half of the atoms, so shallow, hydrogen-like levels are missing, and such a donor or acceptor shows as charged across the gap. Nor is one in which the host breaks down at an extreme charge, by joining its anions with more holes than the parts bring or by further atoms leaving their sites, though most that have a milder charge's shape do count, as do most pairs with v_O at +2. Such states weren't searched in full. A state's energy is its cell's less the perfect cell's, with its electrons exchanged at the valence band's top and no reservoir for its atoms. Its nearest atoms are in Å from its middle. An atom's moment is the spin in its share of the cell, which can be a neighbour's dangling bond's. A small v is a vacancy.", "notes_with_values_in_HSE06_unless_they_name_another_method": [], "band_gap_eV": {"HSE06": 2.98, "PBE0": 3.68, "r2SCAN": 1.78}, "binding_energies": {"at_fixed_charge": [{"reaction": "Ga_Zn(+1) + v_O(+2) → Ga_Zn–v_O(+3)", "binding_eV": {"HSE06": -0.92, "PBE0": -0.93, "r2SCAN": -0.91, "r2SCAN_in_the_large_cell": -0.94}}, {"reaction": "Ga_Zn(+1) + v_O(0) → Ga_Zn–v_O(+1)", "binding_eV": {"HSE06": -0.24, "PBE0": -0.25, "r2SCAN": -0.25, "r2SCAN_in_the_large_cell": -0.26}}], "by_fermi_level_in_HSE06": [{"fermi_level": "the valence band's top", "reaction": "Ga_Zn(+1) + v_O(+2) → Ga_Zn–v_O(+3)", "binding_eV": {"HSE06": -0.92}}, {"fermi_level": "mid-gap", "reaction": "Ga_Zn(+1) + v_O(+2) → Ga_Zn–v_O(+3)", "binding_eV": {"HSE06": -0.92}}, {"fermi_level": "the conduction band's bottom", "reaction": "Ga_Zn(+1) + v_O(0) → Ga_Zn–v_O(+1)", "binding_eV": {"HSE06": -0.24}}], "between_neutral_defects_in_HSE06": {"binding_eV": {"HSE06": -0.24}, "with_their_carriers_in_the_crystal": ["Ga_Zn–v_O(+1)", "Ga_Zn(+1)"]}}, "stable_charges_in_HSE06": [3, 1], "charge_transition_levels": [{"transition": "(+3/+1)", "above_valence_band_eV": {"HSE06": 2.19, "PBE0": 2.57, "r2SCAN": 1.16, "r2SCAN_in_the_large_cell": 1.12}, "below_conduction_band_in_HSE06_eV": 0.8}], "levels_of_metastable_charges_between": [{"transition": "(+3/+2)", "above_valence_band_eV": {"HSE06": 2.38, "r2SCAN": 1.37}, "below_conduction_band_in_HSE06_eV": 0.6}, {"transition": "(+2/+1)", "above_valence_band_eV": {"HSE06": 1.99, "r2SCAN": 0.95}, "below_conduction_band_in_HSE06_eV": 1.0}], "parts_alone": {"Ga_Zn": {"stable_charges_in_HSE06": [1], "charge_transition_levels": []}, "v_O": {"stable_charges_in_HSE06": [2, 0], "charge_transition_levels": [{"transition": "(+2/0)", "above_valence_band_eV": {"HSE06": 2.53, "PBE0": 2.91, "r2SCAN": 1.49, "r2SCAN_in_the_large_cell": 1.46}, "below_conduction_band_in_HSE06_eV": 0.46}], "levels_of_metastable_charges_between": [{"transition": "(+2/+1)", "above_valence_band_eV": {"HSE06": 2.71, "PBE0": 3.1, "r2SCAN": 1.68, "r2SCAN_in_the_large_cell": 1.62}, "below_conduction_band_in_HSE06_eV": 0.27}, {"transition": "(+1/0)", "above_valence_band_eV": {"HSE06": 2.34, "PBE0": 2.72, "r2SCAN": 1.31, "r2SCAN_in_the_large_cell": 1.3}, "below_conduction_band_in_HSE06_eV": 0.64}]}}, "states": [{"method": "HSE06", "charge": 3, "stable_for_fermi_levels_eV": [0.0, 2.19], "net_spin_μB": 0, "structure": "One Ga lies 0.40 Å from a 5-fold site of Zn, with 4 O at 1.81 to 1.91 Å. A 4-fold site of O is empty, 2.38 Å from the Ga.", "energy_eV": {"HSE06": 96.737}, "of_which_Kumagai_Oba_correction_eV": 1.058, "nearest_atoms": ["Ga 0.03 0.01 1.19", "O 1.56 -0.84 0.75", "O 0.06 1.77 0.75", "O -1.55 -0.90 0.89", "O 0.11 0.07 3.10", "In 1.80 -1.05 -2.27", "In -1.80 -1.05 -2.39", "In -0.01 2.10 -2.31", "O 1.55 0.90 -3.05", "O -1.58 0.91 -3.21", "O 0.00 -1.83 -3.21"]}, {"method": "HSE06", "charge": 2, "stable_for_fermi_levels_eV": null, "net_spin_μB": 1, "structure": "One Ga lies 0.32 Å from a 5-fold site of Zn, with 4 O at 1.82 to 1.95 Å. A 4-fold site of O is empty, 2.30 Å from the Ga. Its largest moments, in μB, are 0.15 on In, 0.13 on In and 0.12 on In.", "energy_eV": {"HSE06": 99.122}, "of_which_Kumagai_Oba_correction_eV": 0.484}, {"method": "HSE06", "charge": 1, "stable_for_fermi_levels_eV": [2.19, 2.98], "net_spin_μB": 0, "structure": "One Ga lies on a 5-fold site of Zn, with 4 O at 1.92 to 2.32 Å. A 4-fold site of O is empty, 1.74 Å from the Ga.", "energy_eV": {"HSE06": 101.109}, "of_which_Kumagai_Oba_correction_eV": 0.115, "nearest_atoms": ["Ga -0.02 -0.84 -0.21", "Ga 1.54 1.68 -0.12", "Zn -1.58 1.68 -0.17", "O 1.54 -1.90 0.11", "O -0.06 -1.08 -2.13", "O -1.62 -1.98 0.05", "O 0.04 -0.98 2.11", "Ga -0.02 0.82 2.62", "O 1.49 1.68 1.99", "O -1.54 1.75 2.09", "O 1.61 1.76 -2.06"], "next_state_found": {"method": "HSE06", "higher_by_eV": {"HSE06": 0.07}, "net_spin_μB": 0, "structure": "One Ga lies 0.53 Å from a 5-fold site of Zn, with 3 O at 1.90 to 1.96 Å. A 4-fold site of O is empty, 1.45 Å from the Ga."}}], "search": {"charges_tried": [-1, 0, 1, 2, 3], "r2SCAN_relaxations_in_the_small_cell": 247, "r2SCAN_relaxations_in_the_main_cell": 25, "HSE06_relaxations": 6}, "host_crystal": {"lattice": "relaxed in r²SCAN", "primitive_cell_Å": ["6.6339 0.0247 0.0277", "-1.6478 2.8541 0.0000", "1.6985 0.9806 8.6079"], "atoms_Å": ["Ga 1.6543 2.8578 0.0470", "In 1.6927 2.8800 5.5759", "Ga 0.0327 1.9216 2.4968", "O 1.6350 2.8467 2.2002", "O 0.0520 1.9327 0.3436", "O 6.6606 1.9428 4.4664", "O 5.0066 0.9878 6.7130", "Zn 1.6929 0.9774 8.5639", "In 5.0097 2.8923 5.5897", "Zn 3.3403 1.9285 2.5878", "O 5.0529 2.9173 2.3209", "O 3.2680 1.8868 0.2505", "O 3.3670 1.9440 4.5695", "O 1.6662 0.9620 6.5822"], "static_permittivity_in_r2SCAN_xx_yy_zz": [9.2, 9.1, 17.2], "supercells": {"small": {"atoms": 84, "nearest_image_Å": 9.9}, "main": {"atoms": 168, "nearest_image_Å": 13.2, "matrix": [[-2, -3, 1], [0, 3, -1], [-1, -3, -1]], "k_point": [0.147, 0.187, -0.292]}, "large": {"atoms": 336, "nearest_image_Å": 17.3}}}, "run_times": ["search of many r²SCAN relaxations, four at a time, in the small cell, 10 runs (83 to 84 atoms): 394 to 1,487 s each on 16 vCPUs (AMD EPYC).", "r²SCAN relaxation, in the main cell, 29 runs: 65 to 317 s each on 8 vCPUs (AMD EPYC, Intel Xeon).", "HSE06 band edges, in the primitive cell (14 atoms): 20 s on 32 vCPUs (AMD EPYC).", "r²SCAN band edges, in the primitive cell, 2 runs (14 atoms): 8 to 75 s each on 32 vCPUs (AMD EPYC).", "HSE06 relaxation, in the main cell, 7 runs: 7 to 13 s each on one H100.", "r²SCAN relaxation, in the large cell: 64 s on 32 vCPUs (AMD EPYC).", "r²SCAN relaxation, in the large cell, 2 runs: 7 s each on one H100.", "PBE0 relaxation, in the main cell, 3 runs: 7 to 8 s each on one H100.", "PBE0 band edges, in the primitive cell (14 atoms): 19 s on 32 vCPUs (AMD EPYC)."]}